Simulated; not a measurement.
{"formula": "Rh3TeBr7", "space_group": "P3m1", "property": "orbital make-up of the electronic states", "method": {"name": "r²SCAN+rVV10, with Löwdin's projections of the states", "program": "our DFT code", "known_error": "In our tests on 61 crystals, our DFT code and VASP agreed within 0.05 eV on a centre and 1 point on a share nine times in ten, but another choice of orbitals often changes a share by 10 to 60% of itself, and typically moves a centre by 0.1 eV, or by 0.3 for an early metal's d and 0.7 for a metal's p."}, "notes": ["Our DFT code projects the states on free atoms' orbitals, made orthogonal by Löwdin's method, and our own script averages over energy, so counts and shares are approximate.", "A shell's centre is the mean energy of the middle 80% of its filled states, over all its element's atoms, and its marks are the means around their 10% and 90% points. Its count includes its share of the bonds, so a formally empty shell has one too.", "Energies are from the valence-band top, and states are counted down to −12 eV, or −17 for Te 5s, Te 5p and Br 4p. A shell may have gaps between its marks, so its centre is a mean and needn't be a level. Weight in a distant band can pull a mark far out, and the centre too.", "The shares of the highest filled and the lowest empty state are means over any states that are degenerate with them. Those within 0.3 eV can differ, since a flatter band nearby can outweigh that state.", "The rest of the states lies in shells that aren't named, such as most elements' outer s, or in no orbital, as between the atoms. Most metals' empty p shells aren't projected on, so their neighbours' counts and shares take in part of that weight.", "These states are calculated without spin–orbit coupling, which would split Br 4p and Te 5p.", "The remaining notes are on the crystal's structure and ground state.", "In our tests on compounds of Rh, Ir, Pd, Pt or Au with oxygen or a halogen, the gap in r²SCAN+rVV10 was typically 30 to 50% narrower than HSE06's, which may itself be too wide."], "values": {"filled_shells": {"Rh 4d": {"electrons_per_atom": 8.0, "centre_eV": -2.19, "lower_mark_eV": -4.6, "upper_mark_eV": -0.4}, "Te 5s": {"electrons_per_atom": 1.8, "centre_eV": -11.18, "lower_mark_eV": -11.2, "upper_mark_eV": -7.2}, "Te 5p": {"electrons_per_atom": 3.7, "centre_eV": -2.82, "lower_mark_eV": -5.0, "upper_mark_eV": -0.5}, "Br 4p": {"electrons_per_atom": 5.2, "centre_eV": -2.98, "lower_mark_eV": -4.9, "upper_mark_eV": -0.7}}, "shares_within_0.3_eV_of_the_valence_band_top_percent": {"Rh 4d": 50, "Br 4p": 42, "Te 5p": 7, "Te 5s": 1, "the rest": 1}, "shares_within_0.3_eV_of_the_conduction_band_bottom_percent": {"Rh 4d": 51, "Br 4p": 33, "Te 5p": 11, "the rest": 6}, "shares_of_the_highest_filled_state_percent": {"Rh 4d": 45, "Br 4p": 43, "Te 5p": 9, "Te 5s": 1, "the rest": 1}, "shares_of_the_lowest_empty_state_percent": {"Rh 4d": 52, "Br 4p": 30, "Te 5p": 11, "the rest": 6}}, "structure": {"cell": {"a": 7.408, "c": 5.971}, "sites": [["Rh", "3d", 0.1669, 0.8331, 0], ["Te", "1a", 0, 0, 0.2369], ["Br", "1b", "1/3", "2/3", 0.7377], ["Br", "3d", 0.4926, 0.5074, 0.226], ["Br", "3d", 0.8402, 0.1598, 0.7719]], "relaxed_in": "r²SCAN+rVV10", "starting_structure": "a calculated one, made by putting other elements into a structure from the Materials Project or the Crystallography Open Database and relaxing it with the learned potential PET-OMat"}, "ground_state": {"method": "r²SCAN+rVV10", "program": "our DFT code", "energy_above_hull_meV_per_atom": 11, "magnetic_order": "none"}, "run_times": {"this_property": ["Our DFT code, r²SCAN+rVV10 single point with density of states (11 atoms, 80 k-points, 810-point k-mesh for the density of states): 17 s on 16 vCPUs (AMD EPYC)."]}}